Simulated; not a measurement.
{"formula": "ZrPSe", "space_group": "Immm", "property": "Bader charges", "method": {"name": "r²SCAN, with Bader's analysis of the density", "program": "our DFT code", "known_error": "In our tests on over 100 crystals, our DFT code's and VASP's mean charges of an element differed by 0.01 e in the median, and by about 0.3 e at most, in perchlorates, where our DFT code's match a calculation with all the electrons."}, "notes": ["A Bader charge is not an oxidation state: in a salt it's usually smaller, and in an alloy it also counts how the atoms share the space.", "Our own script averages the atoms' charges, and gives any maximum of the density on a bond between two like atoms of a non-metal or metalloid to those atoms.", "Electrons between the atoms, as in an electride, count as an atom's unless the density has a maximum there."], "structure": {"cell": {"a": 3.601, "b": 5.04, "c": 12.818}, "sites": [["Zr", "4i", 0, 0, 0.3734], ["P", "4g", 0, 0.2278, 0], ["Se", "4j", 0.5, 0, 0.2116]], "relaxed_in": "r²SCAN", "starting_structure": "a calculated one from the Alexandria database"}, "values": {"mean_charges_e": {"Zr": 1.86, "P": -0.9, "Se": -0.96}, "mean_basin_volumes_Å3": {"Zr": 13.0, "P": 21.4, "Se": 23.7}}, "ground_state": {"method": "r²SCAN", "program": "our DFT code", "energy_above_hull_meV_per_atom": 26, "magnetic_order": "none"}, "run_times": {"this_property": ["Our DFT code, r²SCAN single point with Bader charges (6 atoms, 800 k-points): 18 s on 4 vCPUs (AMD EPYC)."]}}